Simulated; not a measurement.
{"formula": "NbV4Cr5", "space_group": "P4/mmm", "property": "altermagnetism and spin splitting", "method": {"name": "r²SCAN", "program": "dft", "known_error": "Its classing of a given order agreed with a second analysis for all 137 antiferromagnets in our tests, so it is as sure as the calculated order and structure."}, "notes": ["In the calculated order, spins are opposed in all of the Cr2–V1 pairs at 2.55 Å and in all of the Cr1–V2 pairs at 2.56 Å. An element's sites are numbered as they come in the structure. The real crystal's pattern can be another.", "The remaining notes are on the crystal's structure and ground state.", "r²SCAN puts the magnetic metals Cr, Fe and Co too low in energy beside many of their compounds, so one that has been made can seem unstable, most of all where that element is among its competing phases.", "r²SCAN can give a metal moments that are too large, or that the real one lacks, and can choose the wrong order."], "caution": "The crystal's structure or ground state is in some doubt; see the notes after the results.", "values": {"is_altermagnet": false, "largest_spin_moment_within_a_sphere_μB": 1.86}, "structure": {"cell": {"a": 2.983, "c": 14.936}, "sites": [["Nb", "1a", 0, 0, 0], ["V", "2g", 0, 0, 0.2058], ["V", "2g", 0, 0, 0.4028], ["Cr", "1d", 0.5, 0.5, 0.5], ["Cr", "2h", 0.5, 0.5, 0.1097], ["Cr", "2h", 0.5, 0.5, 0.3042]], "relaxed_in": "r²SCAN", "starting_structure": "a calculated one from the Alexandria database"}, "ground_state": {"method": "r²SCAN", "program": "dft", "energy_above_hull_meV_per_atom": 84, "magnetic_order": "antiferromagnetic", "kind_of_order_is_decided_in_this_method": false}, "notes_on_the_results": {"notes": ["It isn't an altermagnet, since a translation takes one spin's atoms to the other's, which makes the two spins' bands the same at every k-point. None of the orders that were searched is one.", "The remaining notes are on the crystal's structure and ground state.", "The magnetic order is undecided, since the lowest states are too close to rank with confidence."]}}